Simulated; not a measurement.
{"step": "N2H4* + Cl* → NH2NH* + HCl*", "face": "Mo(110)", "about": "Part of a network of reactions for the thermal atomic layer deposition of Mo on itself. The slab was cut from the crystal at rev-vdW-DF2's lattice (a = 3.149 Å), and is 6.7 Å thick, with its lowest 50% of atoms held. In rev-vdW-DF2's tests of this slab with Cl, CO and an adatom, a finer k-mesh than the energies' moved an energy of adsorption by up to 0.03 eV (1.5%), a wider cell (where the site was the same) by 0.02 eV (0.8%), and more held layers by 0.02 eV (0.9%), where the percentages are of those energies' mean size. ", "method": "Plane-wave PAW DFT in our DFT code. rev-vdW-DF2 made the structures and vibrations, from starts that learned potentials proposed, and r²SCAN+rVV10, optB88-vdW and RPBE are single points on those structures. optB88-vdW is close kin to rev-vdW-DF2, so their agreement shows little, and RPBE has no dispersion, so it binds large fragments too weakly. A star marks what is adsorbed. Each fragment is alone in its cell on a clean face, where a film that grows is crowded and rough. Energies are electronic, with no zero-point energy unless they say so. The slab is Mo64, with its lowest 32 atoms held, in a cell of 1.12 nm² by 22.5 Å, with a dipole correction. Its k-mesh is 2×2 shifted for structures and 3×3 for energies, which are extrapolated from a Gaussian smearing of 0.2 eV. Each energy had a search for lower electronic states. rev-vdW-DF2's also tested for a magnet, and the other methods have spin only where it found one. Wavenumbers are with the slab held still, so by the reduced mass the stretch of a bond to one of its atoms is too low, by up to about half where that atom is much the lighter. Reactants and products are each at their lowest found, and apart, from runs that aren't among those timed here. Atoms count as bonded within 1.22 times the sum of their covalent radii plus 0.1 Å, and hollows of different stacking aren't told apart.", "search": "The learned potential PET-MAD began 36 scans and 80 guesses with the bonds half made, and refined the lowest. DFT tried 1 of the lowest paths, and a lower one may exist. Moves between sites and conformers are taken to be faster than the step. One calculator jumped between all these structures, which is the likely cause of any warning on its trajectory's energy.", "known_errors": ["Against 15 barriers of small molecules on Ru, Rh, Ir and NiAl, derived from measurements (three are those of functionals that match molecular beams, one of them RPBE), the mean absolute error was 0.41 eV (46% of the mean size) in rev-vdW-DF2, 0.50 (55%) in r²SCAN+rVV10, 0.35 (39%) in optB88-vdW and 0.16 (18%) in RPBE. On average rev-vdW-DF2 put the 7 from the gas 0.56 eV (77%) too low, the 5 splittings on the surface 0.29 eV (31%) too low and the 3 recombinations 0.28 eV (22%) too high. In rev-vdW-DF2, 29 differences between them of over 0.2 eV (0.87 on average) were 58% off, and 86% had the right sign. So rev-vdW-DF2 missed our pass mark (0.2 eV and 25%, with differences under 50% off and 85% right in sign). RPBE met it. Trends between faces are barely tested. No measured case had a halogen, a precursor or a large ligand, or was on Mo or a silicide.", "A random 162 steps were searched again on PET-MAD alone, about three times as hard and from another seed. In rev-vdW-DF2 its top was over 0.1 eV lower (about 14% of a typical barrier) in 24, and that much higher in 11. Only 10 of the lower ones were converged saddles that lead to the products, and those were at most 0.5 eV lower.", "As a test of the program alone, VASP made r²SCAN+rVV10 single points on the same structures for 1099 steps of smaller fragments without spin. Its barriers differed from our DFT code's by a mean 0.004 eV (0.6% of their mean size), and by at most 0.03."], "outcome": "On the lowest proposed path DFT couldn't converge this step's saddle, so the barrier is only an estimate, which may be too high or too low. The top is no stationary point: DFT relaxed it with its reacting coordinates held where PET-MAD's path was highest, and with springs on any other bond within the adsorbate that was about to part. ", "reaction_energy_eV": {"rev-vdW-DF2": 1.23, "r²SCAN+rVV10": 1.34, "optB88-vdW": 1.22, "RPBE": 1.15, "range": "0.19 eV, 15% of their mean size (0.12 eV without RPBE)", "signs": "agree"}, "in_rev-vdW-DF2": {"apart": {"N2H4*": "N to 1 Mo (×2)", "Cl*": "Cl to 3 Mo", "HCl*": "Cl to 1 Mo", "NH2NH*": "N to 2 Mo; N to 1 Mo"}, "at_the_top": {"bonds_to_the_slab_Å": {"N4–Mo(s)": [2.19, 2.2], "Cl7–Mo(s)": [2.68, 2.8]}, "own_bonds_Å": {"N1–H2": 1.03, "N1–H3": 1.03, "N1–N4": 1.46, "N4–H6": 1.03, "H5–Cl7": 1.33}, "bader_charge_e": -0.59, "bader_charges_e": {"N1": -0.69, "H2": 0.33, "H3": 0.34, "N4": -0.87, "H5": 0.3, "H6": 0.35, "Cl7": -0.35}, "work_function_eV": {"clean": 4.84, "with_it": 4.39}, "d_band_centre_of_the_bonded_atoms_when_clean_eV": -0.21, "largest_move_of_a_slab_atom_Å": 0.1, "wavenumbers_cm-1": "23i 48 58 114 135 240 252 294 319 392 427 713 802 992 1194 1321 1566 2326 3215 3305 3326"}}, "run_times": ["a search for a fragment's poses with the learned potential PET-MAD (70 atoms): 176 s on 16 vCPUs (AMD EPYC).", "a search for a step's saddles with the learned potential PET-MAD (71 atoms): 1,283 s on 16 vCPUs (AMD EPYC).", "rev-vdW-DF2 search for a saddle and its ends in our DFT code, with the learned potential PET-MAD choosing the steps (71 atoms): 3,467 s on 16 vCPUs (AMD EPYC).", "rev-vdW-DF2 relaxation of a slab in our DFT code (64 atoms): 29 s on 16 vCPUs (AMD EPYC).", "rev-vdW-DF2 single point on a slab in our DFT code, with a search for lower electronic states, 3 runs (64 to 71 atoms): 19 to 273 s each on 16 vCPUs (AMD EPYC).", "r²SCAN+rVV10 single point on a slab in our DFT code, with a search for lower electronic states, 2 runs (64 to 71 atoms): 123 to 176 s each on 16 vCPUs (AMD EPYC).", "optB88-vdW single point on a slab in our DFT code, with a search for lower electronic states, 2 runs (64 to 71 atoms): 37 to 80 s each on 16 vCPUs (AMD EPYC).", "RPBE single point on a slab in our DFT code, with a search for lower electronic states, 2 runs (64 to 71 atoms): 32 to 37 s each on 16 vCPUs (AMD EPYC).", "rev-vdW-DF2 force constants of an adsorbate by finite differences in our DFT code, 2 runs (71 atoms): 281 to 404 s each on 16 vCPUs (AMD EPYC)."]}